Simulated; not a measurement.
{"formula": "LiMgAlF6", "space_group": "P321", "property": "Raman spectrum", "method": {"name": "harmonic modes at Γ, from force constants, Born charges and Raman tensors by perturbation theory in r²SCAN, with Placzek's formula for a powder's areas at 532 nm and 300 K, off resonance", "program": "The DFT code, with our own scripts for the modes, their symmetries and their areas", "known_error": "In our tests on 40 insulators, half of 110 measured Raman lines were met within 1.4%, and nine in ten within 7%; the line of largest area was the one that is measured strongest in 8 of 10 crystals (whose spectra we took from memory), and no efficiency was set against a measured one."}, "notes": ["Strongest means of largest area. Widths aren't calculated, and a narrow line may stand taller.", "Only a few kinds of bond are examined in naming a mode's motion, so it may also stretch others.", "Stability away from Γ wasn't calculated.", "The remaining notes are on the crystal's structure and ground state.", "The gap of a halide in r²SCAN is typically 25 to 35% too narrow, by our tests."], "values": {"lines_allowed_by_symmetry": 38, "strongest_line_cm-1": 562, "strongest_line_percent_of_area": 42, "strongest_line_efficiency_1e-9_per_cm_per_sr": 3.6, "total_efficiency_1e-9_per_cm_per_sr": 8.7, "lines": [{"frequency_cm-1": 128, "symmetry": "A1", "area_percent_of_strongest": "<1", "kinetic_energy_and_motion": "F 89%; shifts AlF₆ groups"}, {"frequency_cm-1": 151, "symmetry": "E", "area_percent_of_strongest": "<1", "kinetic_energy_and_motion": "F 94%; turns AlF₆ groups"}, {"frequency_cm-1": 161, "symmetry": "E", "area_percent_of_strongest": "<1", "kinetic_energy_and_motion": "F 80%; turns AlF₆ groups"}, {"frequency_cm-1": 171, "symmetry": "E", "area_percent_of_strongest": "<1", "kinetic_energy_and_motion": "F 69%, Al 20%; shifts AlF₆ groups"}, {"frequency_cm-1": 175, "symmetry": "E", "area_percent_of_strongest": 2, "kinetic_energy_and_motion": "F 75%, Al 16%; shifts AlF₆ groups"}, {"frequency_cm-1": 188, "symmetry": "A1", "area_percent_of_strongest": 3, "kinetic_energy_and_motion": "F 71%, Mg 20%"}, {"frequency_cm-1": 195, "symmetry": "E", "area_percent_of_strongest": "<1", "kinetic_energy_and_motion": "F 95%; turns AlF₆ groups"}, {"frequency_cm-1": 253, "symmetry": "A1", "area_percent_of_strongest": 4, "kinetic_energy_and_motion": "F 89%; bends AlF₆ groups"}, {"frequency_cm-1": 254, "symmetry": "E", "area_percent_of_strongest": "<1", "kinetic_energy_and_motion": "F 68%, Mg 29%; bends AlF₆ groups"}, {"frequency_cm-1": 262, "symmetry": "E", "area_percent_of_strongest": 1, "kinetic_energy_and_motion": "F 80%; bends AlF₆ groups"}, {"frequency_cm-1": 278, "symmetry": "E", "area_percent_of_strongest": "<1", "kinetic_energy_and_motion": "F 63%, Mg 28%"}, {"frequency_cm-1": 287, "symmetry": "E", "area_percent_of_strongest": 1, "kinetic_energy_and_motion": "F 93%; bends AlF₆ groups"}, {"frequency_cm-1": 304, "symmetry": "E", "area_percent_of_strongest": "<1", "kinetic_energy_and_motion": "F 50%, Li 29%"}, {"frequency_cm-1": 305, "symmetry": "A1", "area_percent_of_strongest": 9, "kinetic_energy_and_motion": "F 80%, Mg 19%; bends AlF₆ groups"}, {"frequency_cm-1": 310, "symmetry": "E", "area_percent_of_strongest": "<1", "kinetic_energy_and_motion": "Li 67%, F 28%"}, {"frequency_cm-1": 324, "symmetry": "A1", "area_percent_of_strongest": 20, "kinetic_energy_and_motion": "F 63%, Li 25%; bends AlF₆ groups"}, {"frequency_cm-1": 324, "symmetry": "E", "area_percent_of_strongest": 1, "kinetic_energy_and_motion": "F 56%, Mg 22%, Li 21%"}, {"frequency_cm-1": 336, "symmetry": "E", "area_percent_of_strongest": 2, "kinetic_energy_and_motion": "F 71%, Mg 19%; bends AlF₆ groups"}, {"frequency_cm-1": 352, "symmetry": "E", "area_percent_of_strongest": 1, "kinetic_energy_and_motion": "F 49%, Li 39%"}, {"frequency_cm-1": 358, "symmetry": "E", "area_percent_of_strongest": "<1", "kinetic_energy_and_motion": "F 61%, Mg 22%, Li 15%"}, {"frequency_cm-1": 365, "symmetry": "A1", "area_percent_of_strongest": 2, "kinetic_energy_and_motion": "F 75%, Al 23%; bends AlF₆ groups"}, {"frequency_cm-1": 368, "symmetry": "E", "area_percent_of_strongest": 2, "kinetic_energy_and_motion": "F 41%, Li 34%, Mg 20%"}, {"frequency_cm-1": 371, "symmetry": "A1", "area_percent_of_strongest": 26, "kinetic_energy_and_motion": "F 91%; bends AlF₆ groups"}, {"frequency_cm-1": 381, "symmetry": "E", "area_percent_of_strongest": "<1", "kinetic_energy_and_motion": "F 76%; bends AlF₆ groups"}, {"frequency_cm-1": 392, "symmetry": "A1", "area_percent_of_strongest": 2, "kinetic_energy_and_motion": "F 50%, Li 41%"}, {"frequency_cm-1": 415, "symmetry": "E", "area_percent_of_strongest": 8, "kinetic_energy_and_motion": "F 83%; stretches Al–F antisymmetrically"}, {"frequency_cm-1": 424, "symmetry": "E", "area_percent_of_strongest": 1, "kinetic_energy_and_motion": "F 76%, Li 20%; stretches Al–F antisymmetrically"}, {"frequency_cm-1": 444, "symmetry": "E", "area_percent_of_strongest": 5, "kinetic_energy_and_motion": "F 82%; stretches Al–F antisymmetrically"}, {"frequency_cm-1": 464, "symmetry": "A1", "area_percent_of_strongest": 5, "kinetic_energy_and_motion": "F 61%, Mg 30%; stretches Mg–F"}, {"frequency_cm-1": 466, "symmetry": "E", "area_percent_of_strongest": 2, "kinetic_energy_and_motion": "F 75%, Al 16%; bends AlF₆ groups"}, {"frequency_cm-1": 496, "symmetry": "E", "area_percent_of_strongest": 1, "kinetic_energy_and_motion": "F 74%, Mg 21%; bends AlF₆ groups"}, {"frequency_cm-1": 503, "symmetry": "E", "area_percent_of_strongest": "<1", "kinetic_energy_and_motion": "F 78%; stretches Mg–F"}, {"frequency_cm-1": 562, "symmetry": "A1", "area_percent_of_strongest": 100, "kinetic_energy_and_motion": "F 88%; stretches Al–F"}, {"frequency_cm-1": 575, "symmetry": "A1", "area_percent_of_strongest": 33, "kinetic_energy_and_motion": "F 68%, Al 31%; stretches Al–F antisymmetrically"}, {"frequency_cm-1": 591, "symmetry": "E", "area_percent_of_strongest": "<1", "kinetic_energy_and_motion": "Al 51%, F 47%; stretches Al–F antisymmetrically"}, {"frequency_cm-1": 604, "symmetry": "A1", "area_percent_of_strongest": "<1", "kinetic_energy_and_motion": "F 76%; stretches Al–F"}, {"frequency_cm-1": 658, "symmetry": "E", "area_percent_of_strongest": "<1", "kinetic_energy_and_motion": "Al 59%, F 34%; stretches Al–F antisymmetrically"}, {"frequency_cm-1": 679, "symmetry": "E", "area_percent_of_strongest": "<1", "kinetic_energy_and_motion": "Al 56%, F 35%; stretches Al–F antisymmetrically"}], "optical_modes_by_where_symmetry_allows_them": {"Raman": "12A1", "infrared": "14A2", "Raman and infrared": "26E"}, "mean_electronic_permittivity": 1.97}, "structure": {"cell": {"a": 8.298, "c": 4.508}, "sites": [["Li", "3e", 0.298, 0, 0], ["Mg", "3f", 0.6404, 0, 0.5], ["Al", "1b", 0, 0, 0.5], ["Al", "2d", "1/3", "2/3", 0.0048], ["F", "6g", 0.0959, 0.8862, 0.2801], ["F", "6g", 0.1268, 0.5516, 0.2332], ["F", "6g", 0.2189, 0.7595, 0.7784]], "relaxed_in": "r²SCAN", "starting_structure": "a calculated one from the Materials Project"}, "ground_state": {"method": "r²SCAN", "program": "dft", "energy_above_hull_meV_per_atom": 0, "magnetic_order": "none"}, "notes_on_the_results": {"notes": ["In the vibration at 562 cm⁻¹, with the largest move of an atom taken as 0.1 Å, the first-order changes of length include −0.03 to +0.11 Å for Al–F (1.81 Å long), −0.09 to +0.02 Å for Li–F (1.93 to 2.10 Å long, and changing most at 1.93) and −0.05 to −0.01 Å for Mg–F (1.97 to 2.04 Å long, and changing most at 2.01).", "For the three strongest lines, the sites with at least 15% of the kinetic energy are: F1 (56%) and F3 (31%) in the A1 line at 562 cm⁻¹; F2 (65%) and Al2 (31%) in the A1 line at 575 cm⁻¹; F3 (47%) and F2 (41%) in the A1 line at 371 cm⁻¹. An element's sites are numbered in the structure's order.", "Polar modes are given at their transverse frequencies, with only the Raman area that is scattered within about 15 cm⁻¹ of those. Their longitudinal and oblique waves scatter at other frequencies, up to 724 cm⁻¹, and are left out of the lines, the total and the shares."]}, "run_times": {"this_property": ["r²SCAN DFPT Γ-point phonons, permittivity and Born charges with their ground state (27 atoms, 36 k-points, further k-points of its own for the field's response): 61 s on 16 vCPUs (AMD EPYC).", "r²SCAN DFPT Raman tensors and χ⁽²⁾ with their ground state (27 atoms, 16 k-points, 45-point k-mesh for the density and further k-points of its own for the field's response): 44 s on 16 vCPUs (AMD EPYC).", "Together these used 28 vCPU-minutes."]}}